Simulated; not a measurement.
{"formula": "CoGe3", "space_group": "I4_1/acd", "property": "magnetic ground state among collinear orders", "method": {"name": "r²SCAN", "program": "dft", "known_error": "On metals of V to Ni other than oxides and halides in our tests, it told rightly whether a magnet has a net moment or is an antiferromagnet in 82 of 96, made strong magnets' net moments 14% too large on average, and gave moments to 13 of 22 that have no magnetic order. Its competing phases and elements may have used any of our builds. Put on one zero, their energies agreed within 0.13 meV per atom in nine of ten, but about one magnetic run in fifty ended in another state."}, "notes": ["The moments are spins alone, and a site's is that within a sphere whose radius is about 0.4 of its atom's shortest bond.", "r²SCAN puts the magnetic metals Cr, Fe and Co too low in energy beside many of their compounds, so one that has been made can seem unstable, most of all where that element is among its competing phases.", "Plain r²SCAN's moments in the antiferromagnetic metals that we tested were about right where the measured ones are large, but 1 to 2 μB too high where those are about 2 μB or less. Plain r²SCAN also gives moments, small or large, to many metals that have no magnetic order."], "caution": "Some of these results are doubtful; see the notes after them.", "structure": {"origin_choice": 2, "cell": {"a": 5.647, "c": 31.102}, "sites": [["Co", "16d", 0, 0.25, 0.3339], ["Ge", "16f", 0.155, 0.405, 0.125], ["Ge", "32g", 0.2399, 0.0089, 0.0406]], "relaxed_in": "r²SCAN", "starting_structure": "a guess, made by putting other elements into another crystal's structure, and relaxing or resizing it with learned potentials"}, "values": {"magnetic_order": "antiferromagnetic", "kind_of_order_is_decided_in_this_method": false, "net_moment_μB_per_formula_unit": 0.0, "site_moments_μB": {"Co": [0.36, -0.36]}, "list_of_orders": [{"order": "the ground state's order (spins opposed in all of the Co–Co pairs at 2.56 Å and half at 5.93 Å)", "energy_meV_per_magnetic_atom": -3.2}, {"order": "spins opposed in all of the Co–Co pairs at 2.56 Å (0.4 μB on only half of the Co)", "energy_meV_per_magnetic_atom": -1.6}, {"order": "no moments", "energy_meV_per_magnetic_atom": 0}]}, "ground_state": {"method": "r²SCAN", "program": "dft", "energy_above_hull_meV_per_atom": 140}, "notes_on_the_results": {"notes": ["By their coarse meshes of k-points, the list's energies can be several meV off.", "The magnetic order is undecided, since the lowest states are too close to rank with confidence. The values are for one of them. Spins are opposed in all of the Co–Co pairs at 2.56 Å. DFT often gives a metal weak moments that the real one lacks, so this one's may not be real.", "This is the lowest state found from 30 collinear starts. The list's distances and energies, per Co, are from rougher runs with fewer k-points, on the structure relaxed from parallel spins. With the full k-points, and relaxed only where that promised a gain, this state lies 1.2 meV per Co below the state without moments. Relaxing this order promised next to no gain, so its structure is the one to which the parallel start relaxed."]}}